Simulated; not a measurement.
{"formula": "Rb3Pm2HoTe6", "space_group": "C2/m", "property": "band gap", "method": {"name": "HSE06, without phonons or spin–orbit coupling", "program": "our DFT code", "known_error": "In our tests on six semiconductors with 4f electrons in the core, HSE06's gap was narrower than the measured one, mostly an edge of absorption, by 0.35 eV on average and by up to 0.6."}, "notes": ["Spin–orbit coupling, which is left out, may narrow this gap.", "In our tests on 257 tellurides, it took 0.2 eV off the gap in the median, and up to 0.6.", "HSE06's band edges were sought on its k-mesh, at points where the ground state's bands lie at or near their edges, and where its own levels pointed to a narrower gap. So a place that symmetry doesn't fix is usually taken from those bands, and is only rough.", "Real 4f levels can lie within the gap, and absorb light below it.", "The gap with spin–orbit coupling isn't calculated, since our PAW files with 4f electrons in the core are only scalar-relativistic.", "Coordinates of k are in the reciprocal axes of the conventional cell.", "The remaining notes are on the crystal's structure and ground state.", "Pm and Ho are calculated as trivalent, with their 4f electrons held in the core, so those moments and levels are left out. Their PAW files are pslibrary's, regenerated with an added f projector that was set by agreement with VASP."], "values": {"band_gap_eV": 1.91, "gap_type": "indirect", "valence_top_at": "Γ", "conduction_bottom_at": "zone-boundary point k = (0, 1, 0)", "least_direct_gap_eV": 2.53, "least_direct_gap_at": "near k = (0, 0.83, 0)", "band_gap_with_spin_orbit_eV": null}, "structure": {"cell": {"a": 7.865, "b": 13.622, "c": 8.839, "beta": 107.26}, "sites": [["Rb", "2a", 0, 0, 0], ["Rb", "4g", 0, 0.3309, 0], ["Pm", "4h", 0, 0.1663, 0.5], ["Ho", "2d", 0, 0.5, 0.5], ["Te", "4i", 0.2424, 0, 0.7054], ["Te", "8j", 0.2312, 0.3369, 0.7043]], "relaxed_in": "r²SCAN+rVV10", "starting_structure": "a calculated one from the Alexandria database"}, "ground_state": {"method": "r²SCAN+rVV10", "program": "our DFT code", "energy_above_hull_meV_per_atom": 2, "band_gap_eV": 1.55, "magnetic_order_without_4f_moments": "none"}, "run_times": {"this_property": ["Our DFT code, HSE06 single point with band energies (12 atoms, 3×3×3 k-mesh, bands at 8 k-points): 6.3 min on 16 vCPUs (Intel Xeon)."]}}